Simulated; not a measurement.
{"formula": "HfTiIn2", "space_group": "P4/mmm", "property": "electric field gradients and quadrupole couplings", "method": {"name": "r²SCAN", "program": "dft", "known_error": "In our tests on 74 crystals, none a known magnet or with a U, 83 quadrupole couplings lay typically 10% from the measured ones, but small ones can be far off, and in four salts with nearly degenerate d orbitals Fe's Mössbauer splittings were mostly 1.6 to 3 times too large."}, "notes": ["The gradients are for atoms at rest. Vzz is the tensor's principal value of largest size. A coupling is the size of eQVzz/h, for the isotope's tabulated quadrupole moment Q (Stone, IAEA, INDC(NDS)-0833, 2021).", "Spin–orbit coupling is left out, which can move the gradients at and beside Hf and In. In our tests it moved some heavy elements' by next to nothing, and Bi's in Bi₂Se₃ by over half.", "The gradients are those of the magnetic state, whose order, uneven filling of the orbitals or slight distortion can give a site a gradient or an asymmetry that the structure's symmetry forbids. Where it makes a site's atoms differ, the largest is given. An NQR line leaves out the hyperfine field of that order, which would split it.", "The remaining notes are on the crystal's structure and ground state.", "r²SCAN can give a metal moments that are too large, or that the real one lacks, and can choose the wrong order."], "caution": "Some of these results are doubtful; see the notes after them.", "values": {"sites": {"Hf": {"Vzz_1e21_V_per_m2": 16.5, "asymmetry": 0.07, "isotope": "177Hf", "quadrupole_coupling_size_MHz": 1347, "highest_NQR_line_MHz": 289}, "Ti": {"Vzz_1e21_V_per_m2": -2.9, "asymmetry": 0.28, "isotope": "49Ti", "quadrupole_coupling_size_MHz": 17.3, "highest_NQR_line_MHz": 3.68}, "In": {"Vzz_1e21_V_per_m2": -13.4, "asymmetry": 0.07, "Vzz_axis": "along c", "isotope": "115In", "quadrupole_coupling_size_MHz": 250, "highest_NQR_line_MHz": 41.6}}}, "structure": {"cell": {"a": 3.052, "c": 8.741}, "sites": [["Hf", "1a", 0, 0, 0], ["Ti", "1b", 0, 0, 0.5], ["In", "2h", 0.5, 0.5, 0.2583]], "relaxed_in": "r²SCAN", "starting_structure": "a calculated one from the Alexandria database"}, "ground_state": {"method": "r²SCAN", "program": "dft", "energy_above_hull_meV_per_atom": 7, "magnetic_order": "antiferromagnetic"}, "notes_on_the_results": {"notes": ["By Löwdin's projections, In's p orbital along the axis of Vzz holds 0.99 electrons, and the two across it 0.74 each on average. These counts move charge from anions to cations, so they compare only between sites with like neighbours, and to about 0.03 electron. In our tests such counts followed large changes of a gradient, but not always those of about 10%.", "At Hf and Ti, a coarser mesh of k-points may change the gradient by up to a quarter, or by 0.04 × 10²¹ V/m² where it is small.", "The remaining notes are on the crystal's structure and ground state.", "In its magnetic order, a distortion strains the crystal by up to 0.3%, which is averaged out in the structure that is given."]}, "run_times": {"this_property": ["r²SCAN single point with electric field gradients, 2 runs (8 atoms, spin-polarised): 86 s (1,188 k-points) and 2.6 min (2,380 k-points) on 16 vCPUs (AMD EPYC).", "r²SCAN single point (8 atoms, 1,280 k-points, spin-polarised): 1.9 min on 16 vCPUs (AMD EPYC).", "Together these used 94 vCPU-minutes."]}}